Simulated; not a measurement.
{"formula": "Ca8Pd3Pt2", "space_group": "Cmmm", "property": "relaxed structure and formation energy", "method": {"name": "r²SCAN", "program": "our DFT code", "known_error": "On alloys and other crystals with few anions or none in our tests, it missed measured formation enthalpies by 0.05 eV per atom and volumes by 1.5% on average. Its competing phases and elements may have used any of our builds. Put on one zero, their energies agreed within 0.13 meV per atom in nine of ten, but about one magnetic run in fifty ended in another state."}, "notes": ["A learned potential took the relaxation's first steps, and DFT finished it. No distortion of lower symmetry was looked for, except any that an order of spins or orbitals brings, so the crystal may be unstable against one.", "The values with spin–orbit coupling rest on a further run, with no atom moved. All the others leave it out. In our tests on six compounds, our DFT code and VASP differed by 0.01 eV per atom on average in the coupling's effect on the formation energy.", "The hull is built from a list of measured and predicted phases of these elements, in the same method. Most of those were relaxed by a learned potential and then loosely by DFT, which in a few left the potential's cell as it was.", "In our tests the cohesive energies of 22 transition metals missed by 0.4 eV per atom on average, and a compound carries its elements' errors in proportion.", "The states at the Fermi level are averaged over about 0.1 eV.", "A label such as Ca1 counts that element's sites, in the structure's order.", "The formation energy is relative to fcc Ca, fcc Pd (ferromagnetic in r²SCAN, unlike the real metal; the moments lower that metal by about 10 meV per Pd atom) and fcc Pt.", "Our list of phases has no other structure of this formula, so none was compared."], "structure": {"cell": {"a": 9.863, "b": 13.97, "c": 4.924}, "sites": [["Ca", "4i", 0, 0.1261, 0], ["Ca", "4i", 0, 0.3736, 0], ["Ca", "8q", 0.2497, 0.1261, 0.5], ["Pd", "2c", 0.5, 0, 0.5], ["Pd", "4g", 0.2554, 0, 0], ["Pt", "4j", 0, 0.2507, 0.5]], "relaxed_in": "r²SCAN", "before_relaxation": {"source": "a calculated one from the Alexandria database", "space_group": "Cmmm", "cell": {"a": 9.915, "b": 14.042, "c": 4.968}, "sites": [["Ca", "4i", 0, 0.126, 0], ["Ca", "4i", 0, 0.3734, 0], ["Ca", "8q", 0.2494, 0.126, 0.5], ["Pd", "2c", 0.5, 0, 0.5], ["Pd", "4g", 0.254, 0, 0], ["Pt", "4j", 0, 0.2503, 0.5]]}}, "values": {"formation_energy_eV_per_atom": -0.687, "energy_above_hull_meV_per_atom": 36, "cohesive_energy_eV_per_atom": 3.79, "band_gap_eV": 0.0, "states_at_fermi_level_per_eV_per_atom": 0.32, "unenhanced_sommerfeld_coefficient_mJ_per_K2_per_mol_of_atoms": 0.75, "density_g_per_cm3": 5.04, "volume_Å3_per_atom": 26.09, "magnetic_order": "none", "formation_energy_with_spin_orbit_eV_per_atom": -0.666, "band_gap_with_spin_orbit_eV": 0.0, "states_at_fermi_level_with_spin_orbit_per_eV_per_atom": 0.32, "dimensions_of_bonding": 3, "is_polar": false, "nearest_neighbours_Å": {"Ca–Pd": 2.99, "Ca–Pt": 3.0}, "neighbours": {"Ca1": "2 Pt at 3.02 Å, 2 Pd at 3.07 Å and 6 Ca (1 at 3.46, 4 at 3.48 and 1 at 3.52 Å)", "Ca2": "4 Pd (2 at 2.99 and 2 at 3.03 Å), 2 Pt at 3.00 Å and 6 Ca (1 at 3.46, 4 at 3.49 and 1 at 3.53 Å)", "Ca3": "2 Pt at 3.01 and 3.02 Å, 3 Pd at 3.03 Å and 6 Ca at 3.46 to 3.52 Å", "Pd1": "8 Ca at 3.03 Å, 4 Pd at 3.45 Å and 2 Pt at 3.48 Å", "Pd2": "8 Ca (2 at 2.99, 4 at 3.03 and 2 at 3.07 Å) and 2 Pd at 3.45 Å", "Pt": "8 Ca (2 at 3.00, 2 at 3.01 and 4 at 3.02 Å) and 1 Pd at 3.48 Å"}, "lowest_mixture_of_other_formulas": [{"formula": "Ca3Pd2", "space_group": "R-3", "share_of_atoms": 0.577, "formation_energy_eV_per_atom": -0.621, "structure_is_from": "the Materials Project"}, {"formula": "Ca3Pt2", "space_group": "R-3", "share_of_atoms": 0.269, "formation_energy_eV_per_atom": -0.911, "structure_is_from": "the Materials Project"}, {"formula": "Ca7Pt3", "space_group": "Pnma", "share_of_atoms": 0.154, "formation_energy_eV_per_atom": -0.769, "structure_is_by_analogy": true}], "energy_above_that_mixture_meV_per_atom": 36}, "notes_on_the_results": {"notes": ["The relaxed crystal is itself among the listed phases, one from Alexandria.", "No lower state came from starting with parallel spins."]}, "run_times": {"relaxation_and_ground_state": ["The learned potential PET-MAD, first guess at the structure, which DFT may not use (13 atoms): 11 s on 4 vCPUs (AMD EPYC).", "Our DFT code, r²SCAN single point, 4 runs (13 atoms): from 12 s (96 k-points, light settings) to 28 s (96 k-points, spin-polarised, light settings) on 4 vCPUs (AMD EPYC), summing to 92 s.", "Our DFT code, r²SCAN single point (13 atoms, 250 k-points): 13 s on 16 vCPUs (AMD EPYC).", "Our DFT code, r²SCAN relaxation (13 atoms, 120 k-points, 4 steps): 12 s on 16 vCPUs (AMD EPYC).", "Our DFT code, r²SCAN single point with band energies (13 atoms, 128 k-points, bands at 124 k-points): 15 s on 16 vCPUs (AMD EPYC).", "Our DFT code, r²SCAN single point with density of states (13 atoms, 54 k-points, 432-point k-mesh for the density of states): 15 s on 16 vCPUs (AMD EPYC).", "Our DFT code, r²SCAN+SOC single point with density of states (13 atoms, 54 k-points, 432-point k-mesh for the density of states): 44 s on 16 vCPUs (AMD EPYC).", "Together these used 33 vCPU-minutes."]}}